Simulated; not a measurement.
{"formula": "DyS2", "space_group": "P4/nmm", "property": "plasma frequency and Fermi velocity", "method": {"name": "r²SCAN", "program": "Our DFT code and BoltzTraP2 26.3.1", "known_error": "In our tests on 28 metals, its plasma frequencies missed the measured ones by 13% in the median and were mostly too high, most of all in the magnets Fe and FeSn, at 1.7 and 2.6 times the measured."}, "notes": ["BoltzTraP2 interpolated the bands from 1092 irreducible k-points. The sums over the Fermi surface are at 300 K, without spin–orbit coupling. The plasma frequency is Drude's, unscreened. All electrons are taken to have one mean free path λ, which isn't calculated. Correlations that make electrons heavier are left out.", "The remaining notes are on the crystal's structure and ground state.", "A real form can lie above another if it is made at high pressure or temperature. DFT can also misrank two forms, as r²SCAN puts rutile above anatase, and hcp Co above bcc.", "Dy is calculated as trivalent, with its 4f electrons held in the core, so their moment and levels are left out. Its PAW file is pslibrary's, regenerated with an added f projector that was set by agreement with VASP."], "structure": {"origin_choice": 2, "cell": {"a": 3.855, "c": 7.919}, "sites": [["Dy", "2c", 0.25, 0.25, 0.2733], ["S", "2a", 0.75, 0.25, 0], ["S", "2c", 0.25, 0.25, 0.6321]], "relaxed_in": "r²SCAN", "starting_structure": "a calculated one from the Materials Project"}, "values": {"plasma_frequency_eV": 5.47, "rms_fermi_velocity_1e5_m_per_s": 12.9, "resistivity_times_mean_free_path_1e-16_ohm_m2": 21.3, "lowest_plasma_frequency_eV": 0.28, "highest_plasma_frequency_eV": 6.69, "resistivity_times_mean_free_path_along_best_axis_1e-16_ohm_m2": 14.2, "resistivity_times_mean_free_path_along_worst_axis_1e-16_ohm_m2": null}, "ground_state": {"method": "r²SCAN", "program": "our DFT code", "energy_above_hull_meV_per_atom": 79, "magnetic_order_without_4f_moments": "none"}, "notes_on_the_results": {"notes": ["The plasma frequency is 6.69 eV in the ab plane and 0.28 along c, with a root mean square of 5.47. On their own k-mesh, these sums have 0.13 states per eV and atom at the Fermi level.", "The resistivity times λ is 14.2 × 10⁻¹⁶ Ω m² in the ab plane and 7800 along c, with a harmonic mean of 21.3. A product of over 999 isn't given as a value, since it is only rough, and the k-mesh's noise can make it far too low.", "The remaining notes are on the crystal's structure and ground state.", "Another structure of this formula, one built by analogy with a form of TbS₂, in space group P2_1/c, lies 70 meV per atom below the crystal."]}, "run_times": {"this_property": ["Our DFT code, r²SCAN single point with band energies, 2 runs (6 atoms, 384 k-points): 10 s (bands at 72 k-points) and 10 s (bands at 175 k-points) on 4 vCPUs (AMD EPYC).", "Our DFT code, r²SCAN single point with band energies, 5 runs (6 atoms, 384 k-points): from 7 s (bands at 405 k-points) to 11 s (bands at 320 k-points) on 16 vCPUs (AMD EPYC), summing to 46 s.", "BoltzTraP2, band interpolation and Boltzmann transport, 4 runs (6 atoms, 2 bands): from 7 s (72 irreducible k-points) to 16 s (1,092 irreducible k-points) on 4 vCPUs (Intel Xeon), summing to 38 s.", "Together these used 16 vCPU-minutes."]}}